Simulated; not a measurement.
{"material": "amorphous Zr₄₈Al₃₂Hf₂₀ oxide", "family": "amorphous high-κ oxides", "design": {"base": "Zr", "second": "Hf", "second_percent": 20, "third": "Al", "third_percent": 32, "fourth": null, "fourth_percent": 0, "nitrogen": 0}, "nominal_atomic_percent": {"Al": 11.27, "Hf": 7.04, "O": 64.79, "Zr": 16.9}, "method": "The learned potential PET-MAD-S 1.6 cooled 6 melts of about 100 atoms (starting temperature 3300 to 4100 K) at 74 to 91 K/ps, with its pressure corrected to DFT's, to 45% of their starting temperature, and then to 300 K in a few ps. r²SCAN+rVV10 then relaxed each glass's atoms and volume at 0 K. Springs kept the hot anions from pairing. So fast a quench leaves more disorder than a real glass has, and the composition may really crystallise or unmix. VASP then calculated the cells in r²SCAN+rVV10 at one k-point, without spin. A cell counts as relaxed if no force is over 0.15 eV/Å. A learned potential proposes how the ions follow a strain or a field, and directions in which it slides are pinned. That can leave one cell's modulus a fifth too high. The moduli are Voigt's averages, an upper bound. Neighbours are counted within 1.32 times the cation's usual distance to its three nearest anions, and their means are over the cations. The mean bond length averages each kind of bond's median. The formation energy is from the elements' crystals and molecules, whose runs had their own cutoff and k-meshes, with no correction. The electrons' responses are plain r²SCAN's. The spectrum is of independent electrons on a finer mesh, with the empty bands raised by HSE06's shift. Tauc's line is fitted where α is 30,000 to 200,000 per cm, and no gap is given where it ends well below the cells' lowest transitions. The index is at 633 nm, from ε∞ in a finite field, with that spectrum's dispersion.", "check_against_measurements": {"summary": "Against measurements on dense films and bulk glasses of oxides and oxynitrides, this method's mean error, and its root-mean-square error in a change, were: density 1% low and 5% (45 cases); Young's modulus 18% low and 21% (29 cases); index 1% high and 3% (34 cases); dielectric constant κ 3% low and 37% (76 cases); Tauc gap 13% low and 23% (31 cases, and 1 with no value). Over amorphous materials of all sorts, they were 1% high and 2% for 50 bond lengths, and 1% high and 13% for 53 coordination numbers. No formation energy or thermal conductivity was compared.", "properties": {"density": {"bar": "met", "least_change_taken_as_resolved": "12%"}, "Young's modulus": {"bar": "missed, with an error in a change of 21% (23% among films), against a bar of 11% and 64% for predicting no change", "least_change_taken_as_resolved": "26%"}, "refractive index": {"bar": "missed, with an error in a change of 4.1% among films, against a bar of 3.5% and 19% for predicting no change", "least_change_taken_as_resolved": "7%"}, "dielectric constant κ": {"bar": "missed, with an error in a change of 37% (45% among films), against a bar of 15% and 90% for predicting no change", "least_change_taken_as_resolved": "57%"}, "Tauc gap": {"bar": "missed, with an error in a change of 23%, against a bar of 9% and 39% for predicting no change", "least_change_taken_as_resolved": "26%"}, "mean bond length": {"bar": "missed, with an error in a change of 2.7% among films, against a bar of 2% and 22% for predicting no change", "least_change_taken_as_resolved": "4%"}, "mean coordination number": {"bar": "missed, with an error in a change of 13% (15% among films), against a bar of 10% and 69% for predicting no change", "least_change_taken_as_resolved": "17%"}}}, "known_limit": "In the comparison with measurements, five of nine films with much La or Zr had a calculated κ of 1.6 to 1.8 times the measured one, though two of LaLuO₃ had a third too little. So a rise in κ that comes from adding either may not be real.", "density_g_per_cm3": {"mean": 5.783, "standard_error": 0.034, "cells": 6}, "youngs_modulus_gpa": {"mean": 148.566, "standard_error": 3.822, "cells": 6}, "refractive_index": {"mean": 2.045, "standard_error": 0.004, "cells": 4}, "static_dielectric_constant": {"mean": 19.825, "standard_error": 0.679, "cells": 4}, "tauc_gap_ev": {"mean": 5.354, "standard_error": 0.068, "cells": 4}, "mean_coordination": {"mean": 5.915, "standard_error": 0.061, "cells": 6}, "mean_bond_length_angstrom": {"mean": 2.043, "standard_error": 0.005, "cells": 6}, "formation_energy_ev_per_atom": {"mean": -3.545, "standard_error": 0.003, "cells": 6}, "reuss_lower_bound_on_youngs_modulus_gpa": 134.258, "neighbours": {"Al": {"O": {"number": 4.794, "median_distance_angstrom": 1.822}}, "Hf": {"O": {"number": 6.429, "median_distance_angstrom": 2.112}}, "O": {"Al": {"number": 0.836, "median_distance_angstrom": 1.822}, "Hf": {"number": 0.692, "median_distance_angstrom": 2.112}, "Zr": {"number": 1.687, "median_distance_angstrom": 2.125}}, "Zr": {"O": {"number": 6.451, "median_distance_angstrom": 2.125}}}, "spectrum": {"note": "Near and below the gap it includes the defect states that so fast a quench leaves.", "photon_energy_ev": [4.4, 4.9, 5.4, 5.9, 6.4, 6.9, 7.4, 7.9, 8.4], "epsilon_2": [0.0, 0.001, 0.061, 0.468, 1.591, 2.96, 3.979, 4.569, 4.9]}, "notes_on_the_results": {"remarks": ["HSE06's highest filled and lowest empty levels at Γ, which may be a defect's, lie 4.97, 4.98, 5.37, 5.44 eV apart in the cells. It puts the six levels on each side of the gap 1.16 eV further apart, on average, than r²SCAN does.", "Tauc's line is fitted to the cells' mean r²SCAN spectrum of independent electrons, raised by that much, where α is 30,000 to 200,000 cm⁻¹. α first reaches 10,000 cm⁻¹ at 5.50 eV and 100,000 cm⁻¹ at 6.10 eV.", "The cells' own indices are 2.052, 2.032, 2.049, 2.047, and those cells' mean density is 5.797 g/cm³."]}, "run_times": ["melt and quench on the learned potential PET-MAD-S 1.6 (with VASP's single points, to correct its pressure), 6 runs (97 to 102 atoms): 3,259 to 6,197 s each on 4 vCPUs (AMD EPYC, Intel Xeon).", "r²SCAN+rVV10 relaxation in VASP, 6 runs (97 to 102 atoms): 279 to 455 s each on 16 vCPUs (AMD EPYC).", "r²SCAN response to a field in VASP, 4 runs (97 to 102 atoms): 708 to 1,761 s each on 16 vCPUs (AMD EPYC, Intel Xeon).", "r²SCAN+rVV10 force constants in VASP, 4 runs (97 to 102 atoms): 437 to 647 s each on 16 vCPUs (AMD EPYC, Intel Xeon).", "r²SCAN+rVV10 elastic constants in VASP, 6 runs (97 to 102 atoms): 722 to 1,488 s each on 16 vCPUs (AMD EPYC, Intel Xeon).", "HSE06 levels in VASP, 4 runs (97 to 102 atoms): 167 to 278 s each on 16 vCPUs (AMD EPYC, Intel Xeon).", "r²SCAN optical spectrum in VASP, 4 runs (97 to 102 atoms): 514 to 1,054 s each on 16 vCPUs (AMD EPYC, Intel Xeon)."]}